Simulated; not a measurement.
{"material": "amorphous SiO₂/largely crystalline HfO₂ with an oxide layer of 75% Th and 25% Ge", "family": "dipole layers between amorphous silica and largely crystalline hafnia", "design": {"dopant": "Ge", "codopant": "Th", "share": 75}, "added_cations_1e14_per_cm2": {"Ge": 1.81, "Th": 5.44}, "method": "Learned potentials made this structure. NEP89 quenched the two films, and PET-MAD relaxed them, and then, with every mass set to 25 u, melted the middle of the stack at 5000 K, held it at 3200 K for 4.5 ps, cooled it to 1400 K in 9 ps and then to 100 K, and relaxed it. r²SCAN at 500 eV (PAW, Γ point, dipole correction) then relaxed it for up to 12 steps, towards 0.12 eV/Å. Atoms tagged 0 stayed where the potentials put them, and those tagged 2 moved as one body. The undoped stacks' and crystalline oxides' values were calculated beforehand in the DFT code, with the same PAW files. A threshold shift is the vacuum step of a blank, which is the same stack with a layer of HfO₂, less this stack's.", "check_against_measurements": "This method missed its check: for six elements, differences between mean shifts were 0.32 V off, where 0.25 was allowed and predicting no change gives 0.44. That supports a large change's direction, and not its size. The other quantities are unchecked. No measured shift was compared for Ge. No measured shift was compared for Th.", "limits": "There is no silicon channel, gate metal or fixed charge, and the layer was put at the interface by hand. The potentials have no explicit long-range electrostatics. PET-MAD's energies favour large dipoles more than r²SCAN's do, so it probably exaggerates differences between layers. The slab's free faces can set its gap. The melt's height is fixed by an assumed volume for each oxide, which the added thickness mostly repeats.", "note": "This is one small glass. Its step scatters from glass to glass by 0.6 to 1.2 V, depending on the layer, so only the mean of many is a prediction. A state's shares are as the DFT code divides it among the atoms, and another division would give other shares.", "zero_of_the_shifts": "The blank only adds HfO₂ to HfO₂, which should shift nothing, yet its vacuum step lies 0.26 ± 0.05 V from that of the stack with no layer, for an unknown cause. So the zero of these shifts is unsure by about that much, and those from the blank were mostly more negative than the measured ones.", "threshold_shift_of_all_cells_V": {"mean": -0.305, "standard_error": 0.062, "cells": 126, "mean_from_the_stack_with_no_layer": -0.036}, "r2SCAN": {"vacuum_step_hafnia_less_silica_eV": -1.308, "slab_gap_eV": 4.15, "highest_filled_state_shares": {"O": 0.95, "Si": 0.0, "Hf": 0.04, "Th": 0.01, "Ge": 0.0}, "lowest_empty_state_shares": {"O": 0.49, "Si": 0.01, "Hf": 0.19, "Th": 0.24, "Ge": 0.07}, "threshold_shift_V": 0.018, "largest_force_left_eV_per_angstrom": 1.697, "dopants": {"Ge": {"effective_coordination_number": 4.45, "oxygen_bond_angstrom": 1.798, "share_of_its_oxygens_on_Si": 0.0, "share_of_its_oxygens_on_Hf": 0.56}, "Th": {"effective_coordination_number": 5.34, "oxygen_bond_angstrom": 2.331, "share_of_its_oxygens_on_Si": 0.23, "share_of_its_oxygens_on_Hf": 0.63}}, "Si_O_Si_bridges": 43, "oxygens_on_one_Si": 10, "O_O_bonds": 0}, "structure_from_the_learned_potentials": {"cell_angstrom": [10.5, 10.5, 30.0], "elements": "O Si O Si O O O Si Si Si Si O O O O O O O Si O O O O O O O O Si Si O O O Si Si Si Si O O O O O Si O Si Si O O Si O O O Si Si Si O O Si O O O O O O O O O O Si Si O O Si O O O Hf Hf O O O O Hf Hf O O Hf O O O Hf Hf O Hf O O O O O O Hf Hf Hf O Hf Hf O O O O O O O O O Hf Hf Hf O O O O Hf Hf O O O Hf O O Hf O Hf Hf O Hf O O O O Hf O O O O Th O O O Th O O Th Ge O O O O Th Th O Ge O O O Th O O O", "tags": "000111001000100001110011001000101100001100001110000111111100111110111110122111221122221221111121112222111211111111122221222222111121212122122222111111111111111111111111", "positions_angstrom": [[5.39, 8.342, 6.067], [2.246, 3.444, 6.151], [2.34, 6.485, 8.135], [3.425, 8.934, 11.128], [9.134, 5.255, 10.906], [8.593, 7.896, 12.692], [1.194, 2.421, 5.434], [0.856, 8.887, 6.65], [7.85, 4.462, 10.327], [4.861, 2.137, 6.766], [2.404, 6.354, 6.506], [0.125, 1.775, 7.759], [9.558, 9.459, 10.725], [1.341, 10.381, 6.212], [5.27, 7.155, 8.383], [6.27, 3.005, 6.778], [5.158, 4.375, 8.626], [3.407, 3.781, 10.376], [2.338, 1.238, 11.293], [6.258, 6.639, 13.36], [3.773, 2.955, 5.859], [7.704, 4.504, 8.662], [8.222, 6.347, 14.939], [4.11, 5.734, 11.948], [3.962, 6.274, 6.138], [1.108, 8.76, 8.247], [2.481, 7.798, 10.412], [6.443, 4.4, 7.63], [5.823, 9.786, 6.681], [7.312, 9.922, 6.092], [7.374, 0.392, 10.465], [1.628, 7.661, 5.911], [5.65, 5.423, 12.409], [6.923, 1.797, 11.099], [0.986, 2.712, 8.739], [5.941, 8.342, 9.238], [6.418, 5.698, 6.638], [5.719, 9.681, 8.31], [2.662, 10.307, 10.618], [0.488, 9.017, 12.957], [4.353, 1.982, 8.317], [0.433, 1.247, 6.255], [5.031, 0.62, 6.208], [8.786, 10.09, 6.645], [1.61, 2.806, 13.754], [4.956, 8.631, 10.542], [8.82, 10.495, 13.028], [1.553, 7.498, 9.149], [9.752, 8.802, 6.382], [9.444, 0.815, 5.793], [1.853, 4.984, 5.816], [2.9, 4.682, 11.629], [0.128, 5.246, 10.296], [7.632, 7.483, 13.918], [1.278, 1.566, 12.606], [3.725, 1.6, 12.087], [9.528, 9.209, 12.346], [5.63, 2.446, 10.422], [0.121, 3.906, 9.386], [8.699, 10.322, 8.26], [7.499, 8.348, 9.628], [6.574, 5.148, 11.109], [6.511, 1.622, 12.682], [0.227, 6.675, 9.567], [1.625, 1.956, 10.023], [2.088, 3.343, 7.75], [1.401, 5.193, 11.321], [8.319, 9.781, 9.736], [4.566, 3.132, 9.446], [8.053, 2.93, 10.851], [0.439, 3.597, 14.478], [5.295, 6.881, 6.781], [8.72, 4.007, 20.626], [7.811, 0.392, 24.562], [7.482, 9.142, 22.749], [7.454, 3.975, 19.079], [4.598, 2.244, 13.759], [0.913, 7.253, 20.935], [10.251, 0.397, 24.511], [4.954, 9.148, 22.553], [3.397, 5.287, 19.216], [4.947, 5.807, 20.425], [1.12, 3.892, 23.038], [2.56, 3.891, 24.564], [5.001, 7.397, 24.511], [8.956, 5.642, 24.138], [8.741, 2.416, 18.643], [7.81, 3.892, 24.566], [2.233, 2.142, 22.75], [10.102, 2.184, 20.276], [5.12, 9.134, 20.507], [2.727, 3.824, 13.018], [7.515, 7.431, 18.646], [6.207, 0.414, 20.906], [2.56, 0.391, 24.564], [8.934, 7.503, 20.195], [8.713, 5.548, 18.424], [9.139, 0.123, 19.797], [7.483, 2.144, 22.751], [3.705, 5.642, 24.139], [3.706, 9.141, 24.138], [6.37, 3.894, 23.039], [3.746, 7.557, 20.486], [10.031, 5.595, 20.317], [10.196, 9.121, 20.461], [2.232, 9.142, 22.749], [3.225, 2.354, 19.468], [6.267, 7.249, 16.745], [5.566, 4.18, 13.488], [0.728, 3.864, 20.791], [3.833, 5.476, 16.095], [5.877, 3.858, 20.817], [3.262, 7.716, 17.678], [6.264, 7.369, 20.907], [4.978, 1.94, 20.402], [1.119, 0.392, 23.038], [8.956, 2.143, 24.139], [10.251, 3.898, 24.508], [10.205, 2.149, 22.554], [0.659, 1.538, 18.596], [7.811, 7.392, 24.563], [1.12, 7.392, 23.036], [8.956, 9.142, 24.138], [2.56, 7.391, 24.562], [10.204, 9.151, 22.552], [10.204, 5.651, 22.552], [7.261, 0.369, 14.142], [0.922, 0.463, 20.942], [3.435, 0.212, 17.472], [2.172, 7.119, 19.271], [2.233, 5.641, 22.749], [2.224, 0.398, 19.082], [6.37, 7.392, 23.038], [3.761, 0.108, 20.375], [6.369, 0.392, 23.037], [0.706, 5.901, 18.662], [7.483, 5.641, 22.752], [10.251, 7.397, 24.509], [3.383, 8.333, 15.223], [3.705, 2.141, 24.14], [4.955, 2.148, 22.555], [5.0, 3.896, 24.511], [5.001, 0.394, 24.51], [4.954, 5.651, 22.554], [1.902, 9.947, 14.328], [6.625, 0.497, 17.256], [1.349, 3.77, 17.055], [6.198, 5.66, 18.868], [9.291, 0.336, 17.429], [5.225, 0.542, 14.666], [5.801, 2.648, 18.538], [5.083, 9.374, 16.658], [2.85, 6.948, 16.143], [1.209, 9.068, 19.055], [8.663, 8.725, 17.696], [1.179, 6.571, 15.848], [2.709, 1.973, 14.689], [3.357, 3.562, 17.628], [6.16, 5.376, 15.692], [7.071, 8.876, 14.607], [6.563, 2.201, 16.762], [3.324, 9.058, 12.714], [0.405, 10.35, 15.858], [7.414, 3.846, 16.869], [10.281, 4.993, 16.398], [5.963, 8.838, 18.746], [7.915, 1.633, 15.524], [5.153, 2.961, 15.894]]}, "structure_after_r2SCAN": {"cell_angstrom": [10.5, 10.5, 30.0], "elements": "O Si O Si O O O Si Si Si Si O O O O O O O Si O O O O O O O O Si Si O O O Si Si Si Si O O O O O Si O Si Si O O Si O O O Si Si Si O O Si O O O O O O O O O O Si Si O O Si O O O Hf Hf O O O O Hf Hf O O Hf O O O Hf Hf O Hf O O O O O O Hf Hf Hf O Hf Hf O O O O O O O O O Hf Hf Hf O O O O Hf Hf O O O Hf O O Hf O Hf Hf O Hf O O O O Hf O O O O Th O O O Th O O Th Ge O O O O Th Th O Ge O O O Th O O O", "tags": "000111001000100001110011001000101100001100001110000111111100111110111110122111221122221221111121112222111211111111122221222222111121212122122222111111111111111111111111", "positions_angstrom": [[5.39, 8.342, 6.067], [2.246, 3.444, 6.151], [2.34, 6.485, 8.135], [3.463, 8.883, 11.028], [9.142, 5.208, 10.914], [8.738, 7.517, 12.584], [1.194, 2.421, 5.434], [0.856, 8.887, 6.65], [7.892, 4.39, 10.3], [4.861, 2.137, 6.766], [2.404, 6.354, 6.506], [0.125, 1.775, 7.759], [9.652, 9.192, 10.598], [1.341, 10.381, 6.212], [5.27, 7.155, 8.383], [6.27, 3.005, 6.778], [5.158, 4.375, 8.626], [3.429, 3.717, 10.345], [2.37, 1.052, 11.128], [6.372, 6.298, 13.321], [3.773, 2.955, 5.859], [7.704, 4.504, 8.662], [8.437, 5.871, 14.767], [4.109, 5.577, 12.004], [3.962, 6.274, 6.138], [1.108, 8.76, 8.247], [2.532, 7.707, 10.395], [6.443, 4.4, 7.63], [5.823, 9.786, 6.681], [7.312, 9.922, 6.092], [7.485, 0.279, 10.449], [1.628, 7.661, 5.911], [5.654, 5.177, 12.349], [7.023, 1.71, 11.002], [0.986, 2.712, 8.739], [5.941, 8.342, 9.238], [6.418, 5.698, 6.638], [5.719, 9.681, 8.31], [2.721, 10.186, 10.358], [0.64, 8.65, 12.778], [4.353, 1.982, 8.317], [0.433, 1.247, 6.255], [5.031, 0.62, 6.208], [8.786, 10.09, 6.645], [1.628, 2.462, 13.552], [5.018, 8.595, 10.56], [8.929, 10.113, 12.858], [1.553, 7.498, 9.149], [9.752, 8.802, 6.382], [9.444, 0.815, 5.793], [1.853, 4.984, 5.816], [2.885, 4.562, 11.615], [0.14, 5.236, 10.307], [7.804, 7.046, 13.82], [1.35, 1.21, 12.456], [3.775, 1.459, 11.842], [9.673, 8.836, 12.207], [5.735, 2.389, 10.341], [0.121, 3.906, 9.386], [8.699, 10.322, 8.26], [7.506, 8.28, 9.569], [6.561, 4.998, 11.033], [6.617, 1.427, 12.565], [0.233, 6.666, 9.579], [1.618, 1.9, 9.978], [2.088, 3.343, 7.75], [1.421, 5.161, 11.312], [8.397, 9.659, 9.698], [4.615, 3.106, 9.444], [8.149, 2.848, 10.784], [0.34, 3.157, 14.16], [5.295, 6.881, 6.781], [8.795, 3.168, 20.204], [7.876, -0.425, 24.017], [7.548, 8.325, 22.204], [7.476, 3.228, 18.709], [4.707, 1.843, 13.529], [0.988, 6.477, 20.407], [10.317, -0.42, 23.966], [5.019, 8.331, 22.007], [3.344, 4.511, 18.7], [4.89, 4.978, 19.872], [1.185, 3.075, 22.492], [2.625, 3.074, 24.019], [5.066, 6.579, 23.966], [9.022, 4.825, 23.592], [8.636, 1.624, 18.214], [7.876, 3.075, 24.021], [2.298, 1.325, 22.204], [10.086, 1.383, 19.851], [5.104, 8.337, 19.983], [2.659, 3.586, 12.901], [7.553, 6.642, 18.563], [6.184, -0.383, 20.389], [2.626, -0.426, 24.018], [8.917, 6.573, 20.119], [8.68, 4.859, 18.151], [9.147, -0.449, 19.647], [7.548, 1.326, 22.205], [3.77, 4.824, 23.593], [3.771, 8.323, 23.592], [6.435, 3.076, 22.494], [3.779, 6.741, 19.989], [10.116, 4.777, 19.88], [10.087, 8.285, 19.827], [2.298, 8.325, 22.204], [3.214, 1.541, 18.934], [6.393, 6.733, 16.334], [5.577, 3.847, 13.306], [0.818, 3.088, 20.306], [3.857, 4.792, 15.7], [5.926, 3.086, 20.308], [3.362, 7.056, 17.226], [6.314, 6.53, 20.322], [4.972, 1.135, 19.858], [1.184, -0.425, 22.493], [9.022, 1.325, 23.594], [10.317, 3.08, 23.963], [10.271, 1.332, 22.008], [0.564, 0.77, 18.096], [7.876, 6.575, 24.018], [1.186, 6.575, 22.49], [9.021, 8.325, 23.593], [2.626, 6.573, 24.016], [10.27, 8.334, 22.007], [10.269, 4.834, 22.007], [7.304, -0.083, 13.84], [1.058, -0.364, 20.39], [3.185, -0.477, 16.707], [2.191, 6.378, 18.743], [2.298, 4.824, 22.204], [2.151, -0.382, 18.507], [6.435, 6.575, 22.492], [3.844, -0.732, 19.557], [6.435, -0.426, 22.492], [0.669, 5.235, 18.147], [7.548, 4.824, 22.206], [10.317, 6.58, 23.963], [3.548, 7.656, 14.741], [3.771, 1.324, 23.594], [5.02, 1.331, 22.01], [5.066, 3.079, 23.965], [5.066, -0.424, 23.964], [5.019, 4.834, 22.009], [1.984, 9.554, 14.295], [6.605, -0.17, 16.864], [1.227, 3.111, 16.648], [6.131, 4.89, 18.284], [9.231, -0.352, 17.116], [5.27, 0.041, 14.298], [5.809, 1.929, 18.103], [5.159, 8.697, 16.222], [2.938, 6.308, 15.664], [1.208, 8.291, 18.508], [9.01, 8.039, 18.103], [1.261, 5.996, 15.428], [2.739, 1.699, 14.544], [3.213, 2.749, 17.055], [6.214, 4.791, 15.546], [7.278, 8.461, 14.514], [6.637, 1.567, 16.441], [3.374, 9.137, 12.59], [0.216, 9.704, 15.573], [7.508, 3.201, 16.529], [10.237, 4.508, 15.994], [6.089, 8.136, 18.308], [8.003, 1.036, 15.268], [5.258, 2.378, 15.566]]}, "run_times": ["melt and quench of 2 cells with the learned potential PET-MAD, 64 runs (168 atoms): 3,576 to 6,918 s each on 4 vCPUs (AMD EPYC, Intel Xeon).", "r²SCAN relaxation, 127 runs (168 atoms): 183 to 1,219 s each on 16 vCPUs (AMD EPYC, Intel Xeon).", "HSE06 single point, 4 runs (168 atoms): 518 to 1,259 s each on 16 vCPUs (AMD EPYC, Intel Xeon)."]}